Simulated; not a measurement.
{"formula": "NaZr2VF11", "space_group": "C2/m", "property": "infrared spectrum", "method": {"name": "r²SCAN+U (U = 1 eV on V), from the harmonic vibrations at Γ and the Born charges, with those charges from Berry phases, and with the electronic permittivity in HSE06", "program": "dft", "known_error": "In our tests of r²SCAN on 200 measured infrared and Raman lines of 41 crystals, half of the frequencies were within 1.6% and nine in ten within 7%, soft ones worst, but no intensity was compared with a measurement; none of those tests was on a magnet."}, "notes": ["In our tests HSE06's electronic permittivity was 5% below the measured one in MnO, and 7 to 25% below PBEsol+U's in four oxides.", "By symmetry, the optical modes are 10Ag + 8Bg, seen in Raman spectra alone; and 9Au + 15Bu, seen in infrared spectra alone.", "Only a few kinds of bond are examined in naming a mode's motion, so it may also stretch others.", "The lines are at their harmonic, transverse frequencies, and a negative one is imaginary. Stability away from Γ wasn't calculated. Intensities are areas, averaged over directions and for a mole of the formula as it's written. A relative one has the largest as 100, and is null where symmetry forbids the line. Brackets give the direction of the field that is absorbed. Only the main shares of the kinetic energy are given.", "The remaining notes are on the crystal's structure and ground state.", "In our tests on five chlorides and bromides, the gap in r²SCAN with a U was up to 1.5 eV too narrow. We have tested no fluoride, whose gap may be several eV too narrow.", "r²SCAN+U can choose the wrong magnetic order, or give one to a crystal that really has none."], "caution": "Some of these results are doubtful; see the notes after them.", "structure": {"cell": {"a": 9.19, "b": 6.764, "c": 7.808, "beta": 116.34}, "sites": [["Na", "2a", 0, 0, 0], ["Zr", "4i", 0.4966, 0, 0.7662], ["V", "2c", 0, 0, 0.5], ["F", "2d", 0, 0.5, 0.5], ["F", "4g", 0, 0.329, 0], ["F", "4i", 0.2511, 0, 0.6479], ["F", "4i", 0.2658, 0, 0.1068], ["F", "8j", 0.0125, 0.2064, 0.3077]], "relaxed_in": "r²SCAN+U (U = 1 eV on V)", "starting_structure": "a calculated one from the Materials Project"}, "values": {"infrared_active_lines": 24, "strongest_line_cm-1": null, "as_calculated_for_the_unstable_structure": {"strongest_line_cm-1": 454, "its_intensity_km_per_mol": 1200, "total_intensity_km_per_mol": 5054, "highest_polar_longitudinal_frequency_cm-1": 677, "lines": [{"frequency_cm-1": -51, "symmetry": "Bu (⊥ b)", "relative_intensity": 3, "raman_active": false, "kinetic_energy": "Na 87%"}, {"frequency_cm-1": 24, "symmetry": "Bg", "relative_intensity": null, "raman_active": true, "kinetic_energy": "F 100%"}, {"frequency_cm-1": 49, "symmetry": "Bu (⊥ b)", "relative_intensity": 3, "raman_active": false, "kinetic_energy": "F 93%"}, {"frequency_cm-1": 87, "symmetry": "Bg", "relative_intensity": null, "raman_active": true, "kinetic_energy": "F 97%"}, {"frequency_cm-1": 87, "symmetry": "Ag", "relative_intensity": null, "raman_active": true, "kinetic_energy": "F 86%"}, {"frequency_cm-1": 102, "symmetry": "Au (∥ b)", "relative_intensity": 1, "raman_active": false, "kinetic_energy": "F 97%"}, {"frequency_cm-1": 116, "symmetry": "Bu (⊥ b)", "relative_intensity": 0, "raman_active": false, "kinetic_energy": "F 96%"}, {"frequency_cm-1": 122, "symmetry": "Au (∥ b)", "relative_intensity": 0, "raman_active": false, "kinetic_energy": "F 92%"}, {"frequency_cm-1": 129, "symmetry": "Bg", "relative_intensity": null, "raman_active": true, "kinetic_energy": "F 79%, Zr 21%"}, {"frequency_cm-1": 135, "symmetry": "Ag", "relative_intensity": null, "raman_active": true, "kinetic_energy": "F 95%"}, {"frequency_cm-1": 147, "symmetry": "Bu (⊥ b)", "relative_intensity": 17, "raman_active": false, "kinetic_energy": "F 80%, Zr 19%"}, {"frequency_cm-1": 158, "symmetry": "Au (∥ b)", "relative_intensity": 14, "raman_active": false, "kinetic_energy": "F 80%"}, {"frequency_cm-1": 170, "symmetry": "Ag", "relative_intensity": null, "raman_active": true, "kinetic_energy": "F 70%, Zr 30%"}, {"frequency_cm-1": 182, "symmetry": "Bg", "relative_intensity": null, "raman_active": true, "kinetic_energy": "F 72%, Zr 28%"}, {"frequency_cm-1": 205, "symmetry": "Bu (⊥ b)", "relative_intensity": 10, "raman_active": false, "kinetic_energy": "F 44%, V 30%, Zr 26%"}, {"frequency_cm-1": 210, "symmetry": "Au (∥ b)", "relative_intensity": 0, "raman_active": false, "kinetic_energy": "F 77%"}, {"frequency_cm-1": 215, "symmetry": "Ag", "relative_intensity": null, "raman_active": true, "kinetic_energy": "F 67%, Zr 33%"}, {"frequency_cm-1": 220, "symmetry": "Bu (⊥ b)", "relative_intensity": 11, "raman_active": false, "kinetic_energy": "F 67%, Na 23%"}, {"frequency_cm-1": 230, "symmetry": "Bu (⊥ b)", "relative_intensity": 10, "raman_active": false, "kinetic_energy": "F 82%"}, {"frequency_cm-1": 235, "symmetry": "Au (∥ b)", "relative_intensity": 0, "raman_active": false, "kinetic_energy": "F 37%, Na 33%, V 29%"}, {"frequency_cm-1": 237, "symmetry": "Bg", "relative_intensity": null, "raman_active": true, "kinetic_energy": "F 94%"}, {"frequency_cm-1": 251, "symmetry": "Bg", "relative_intensity": null, "raman_active": true, "kinetic_energy": "F 75%, Zr 25%"}, {"frequency_cm-1": 251, "symmetry": "Bu (⊥ b)", "relative_intensity": 1, "raman_active": false, "kinetic_energy": "Na 50%, F 22%, V 22%"}, {"frequency_cm-1": 265, "symmetry": "Ag", "relative_intensity": null, "raman_active": true, "kinetic_energy": "F 81%, Zr 19%"}, {"frequency_cm-1": 304, "symmetry": "Bu (⊥ b)", "relative_intensity": 2, "raman_active": false, "kinetic_energy": "V 55%, Zr 21%"}, {"frequency_cm-1": 306, "symmetry": "Au (∥ b)", "relative_intensity": 2, "raman_active": false, "kinetic_energy": "V 32%, Na 30%, F 22%"}, {"frequency_cm-1": 327, "symmetry": "Bu (⊥ b)", "relative_intensity": 32, "raman_active": false, "kinetic_energy": "V 51%, F 45%"}, {"frequency_cm-1": 329, "symmetry": "Ag", "relative_intensity": null, "raman_active": true, "kinetic_energy": "Zr 70%, F 30%"}, {"frequency_cm-1": 348, "symmetry": "Au (∥ b)", "relative_intensity": 6, "raman_active": false, "kinetic_energy": "F 96%"}, {"frequency_cm-1": 389, "symmetry": "Bg", "relative_intensity": null, "raman_active": true, "kinetic_energy": "F 95%", "motion": "stretches Zr–F"}, {"frequency_cm-1": 401, "symmetry": "Au (∥ b)", "relative_intensity": 7, "raman_active": false, "kinetic_energy": "F 75%, Zr 17%"}, {"frequency_cm-1": 403, "symmetry": "Bu (⊥ b)", "relative_intensity": 49, "raman_active": false, "kinetic_energy": "F 93%", "motion": "stretches Zr–F"}, {"frequency_cm-1": 454, "symmetry": "Au (∥ b)", "relative_intensity": 100, "raman_active": false, "kinetic_energy": "F 80%, Zr 16%", "motion": "stretches Zr–F and V–F"}, {"frequency_cm-1": 470, "symmetry": "Bu (⊥ b)", "relative_intensity": 13, "raman_active": false, "kinetic_energy": "F 94%", "motion": "stretches Zr–F"}, {"frequency_cm-1": 470, "symmetry": "Bg", "relative_intensity": null, "raman_active": true, "kinetic_energy": "F 88%", "motion": "stretches Zr–F"}, {"frequency_cm-1": 484, "symmetry": "Ag", "relative_intensity": null, "raman_active": true, "kinetic_energy": "F 99%", "motion": "stretches Zr–F and V–F"}, {"frequency_cm-1": 511, "symmetry": "Bu (⊥ b)", "relative_intensity": 54, "raman_active": false, "kinetic_energy": "F 91%", "motion": "stretches Zr–F and V–F"}, {"frequency_cm-1": 517, "symmetry": "Ag", "relative_intensity": null, "raman_active": true, "kinetic_energy": "F 92%", "motion": "stretches Zr–F"}, {"frequency_cm-1": 550, "symmetry": "Bu (⊥ b)", "relative_intensity": 77, "raman_active": false, "kinetic_energy": "F 82%, Zr 17%", "motion": "stretches Zr–F"}, {"frequency_cm-1": 579, "symmetry": "Ag", "relative_intensity": null, "raman_active": true, "kinetic_energy": "F 82%, Zr 18%", "motion": "stretches Zr–F"}, {"frequency_cm-1": 600, "symmetry": "Ag", "relative_intensity": null, "raman_active": true, "kinetic_energy": "F 97%", "motion": "stretches Zr–F"}, {"frequency_cm-1": 624, "symmetry": "Bu (⊥ b)", "relative_intensity": 8, "raman_active": false, "kinetic_energy": "F 96%", "motion": "stretches Zr–F"}]}}, "ground_state": {"method": "r²SCAN+U", "program": "dft", "energy_above_hull_meV_per_atom": 0, "magnetic_order": "antiferromagnetic"}, "notes_on_the_results": {"notes": ["No line or strength counts as a value, since the structure is unstable.", "The Born charges, as means over directions and each element's atoms, are 1.18 for Na, 4.70 for Zr, 2.17 for V and −1.16 for F. A line's dipole needn't follow from the mean Born charges, since their principal values run from −2.66 to −0.50 for F.", "An imaginary frequency means that in r²SCAN+U the crystal would distort along that vibration. Moving the atoms along the vibration at 51i cm⁻¹ would lower the space group to Cm."]}, "run_times": {"this_property": ["r²SCAN+U finite-difference Γ-point phonons with their ground state (30 atoms, 36 k-points, spin-polarised): 22 min on 16 vCPUs (Intel Xeon).", "r²SCAN+U single point with Berry-phase polarisation, 28 runs (30 atoms, 100 k-points, spin-polarised): 38 s to 3.5 min each on 16 vCPUs, summing to 47 min.", "HSE06 single point (30 atoms, 15 k-points, spin-polarised): 2.0 min on 16 vCPUs (Intel Xeon).", "HSE06 DFPT permittivity and Born charges with their ground state (30 atoms, 15 k-points, further k-points of its own for the field's response, spin-polarised): 15 min on 32 vCPUs (Intel Xeon).", "Together these used 27 vCPU-hours."]}}